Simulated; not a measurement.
{"formula": "Sc3NiIr2Sn3", "space_group": "P-62m", "property": "optical response and colour of a metal", "method": {"name": "r²SCAN", "program": "dft", "known_error": "In our tests on 21 metals, its reflectance near 633 nm missed the measured one by 4 percentage points in the median, but by 19 to 28 in copper, TiN and AuAl₂, and in an earlier test by 38 in VN."}, "notes": ["The spectrum is that of independent particles, without local fields or spin–orbit coupling. The free electrons' damping isn't calculated, but taken as 0.1 eV. The transitions between bands are smeared by 0.1 eV, and their lifetimes, which would smooth peaks and dips, are left out.", "A reflectance is a flat surface's at normal incidence, and the colour is that of its mirror reflection in daylight. They and ε are means over polarisations. The film is free-standing and has that mean ε, and the sunlight is AM1.5G. The sphere is far smaller than the wavelength, and a value for a range is a mean over photon energy. The dip is the lowest clear local minimum from 390 to 750 nm, and its place is only rough.", "The lowest plasmon is taken as the first energy at which ε₁ rises through zero with an ε₂ under 2, or under 5 if that zero is sharp. The strongest peak of energy loss can lie far higher. Over 8 eV ε₁ often grazes zero, so the plasmon can be many eV wide, and another zero could have counted. Its energy hasn't been tested against measurement."], "values": {"unscreened_plasma_energy_of_free_electrons_eV": 2.68, "least_unscreened_plasma_energy_over_polarisations_eV": 1.83, "polarisation_of_plasmon_and_onset": "along c", "lowest_plasmon_eV": 16.13, "interband_onset_eV": null, "reflectance_percent": {"450 nm": 46, "550 nm": 46, "633 nm": 50, "650 nm": 51}, "permittivity_at_633_nm": {"ε1": 6.6, "ε2": 19}, "dip_in_reflectance": {"wavelength_nm": 530, "reflectance_percent": 45}, "interband_ε2": {"0.5 eV": 35, "0.75 eV": 17, "1 eV": 15, "1.25 eV": 26, "1.5 eV": 30, "2 eV": 19, "3 eV": 20, "5 eV": 11}, "colour_CIELAB": {"L*": 74, "a*": 3, "b*": 0, "C*": 3}, "sunlight_absorbed_by_an_opaque_piece_percent": 47, "daylight_through_a_10_nm_film_percent": 25, "width_of_hyperbolic_range_eV": 0.0, "absorption_of_a_small_sphere_in_water_um2_per_um3": {"400 to 700 nm": 11, "700 to 1350 nm": 4.0}, "mean_interband_ε2_from_800_to_2500_nm": 23}, "structure": {"cell": {"a": 7.507, "c": 3.34}, "sites": [["Sc", "3f", 0.3962, 0, 0], ["Ni", "1a", 0, 0, 0], ["Ir", "2d", "1/3", "2/3", 0.5], ["Sn", "3g", 0.733, 0, 0.5]], "relaxed_in": "r²SCAN", "starting_structure": "a calculated one from the Open Quantum Materials Database"}, "ground_state": {"method": "r²SCAN", "program": "dft", "energy_above_hull_meV_per_atom": 0, "magnetic_order": "none"}, "notes_on_the_results": {"notes": ["The free electrons' plasma energy is 2.68 eV (1.8 across c and 3.8 along c). The plasmon is given for light polarised along c, where the crystal conducts best. That polarisation's ε₁ first rises through zero at 1.98 eV, but with an ε₂ of 14 that is too damped to count as a plasmon. The lowest zero that is sharp, or has little loss, is the plasmon at 16.13 eV.", "Up to 8 eV, the mean ε₂ of the transitions between bands has a local peak of 35 at 1.4 eV. For light polarised along c, the ε₂ of the transitions between bands is already over 1 at 0.3 eV, the lowest energy that is looked at, so no onset is given. A clear window, in which it stays under 1 just above the plasmon, is looked for only where the plasmon lies under 5 eV.", "At 633 nm, by axis, ε is 10 + 21i across c and −0.44 + 15i along c.", "The absorption of a small sphere of it in water has no strong, clear peak between 0.5 and 5 eV, but rises to 50 μm² per μm³ by 5 eV. The sphere's plasmon needs ε₁ near −3.5 and a small ε₂.", "From 0.45 eV to 1.98 eV, ε₁ is negative for one polarisation and positive for another, and that is the widest of several such stretches. But to count as hyperbolic it has to be larger in size than ε₂ in both, and no such range is 0.05 eV wide. Within that stretch it comes nearest at 0.76 eV, where ε is 20 + 4.8i across c and −30 + 46i along c."]}, "run_times": {"this_property": ["r²SCAN single point with independent-particle optics (9 atoms, 468 k-points, 79 empty bands, k·p interpolation between the k-points): 19 min on 16 vCPUs (AMD EPYC)."]}}